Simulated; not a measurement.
{"formula": "Be(NH3)2Cl2", "space_group": "P2_1/c", "property": "electric field gradients and quadrupole couplings", "method": {"name": "r²SCAN+rVV10", "program": "dft", "known_error": "In our tests on 74 crystals, 83 quadrupole couplings of various elements lay typically 10% from the measured ones, and within 25% four times in five, though small ones can be far off."}, "notes": ["The gradients are for atoms at rest. Vzz is the tensor's principal value of largest size. A coupling is the size of eQVzz/h, for the isotope's tabulated quadrupole moment Q (Stone, IAEA, INDC(NDS)-0833, 2021). A site's number counts its element's sites in the structure's order.", "Our tests had no ²H, and no ¹⁴N in a molecule. Where water or a CH₃, NH₃ or NH₄ group turns, a measured coupling is an average, and can be far smaller.", "The remaining notes are on the crystal's structure and ground state.", "In a crystal of molecules, the gap in r²SCAN+rVV10 was typically 35 to 45% narrower than by G₀W₀ in our tests."], "caution": "Some of these results are doubtful; see the notes after them.", "values": {"sites": {"Be": {"Vzz_1e21_V_per_m2": -0.39, "asymmetry": 0.82, "isotope": "9Be", "quadrupole_coupling_size_MHz": 0.504, "highest_NQR_line_MHz": 0.279}, "N1": {"Vzz_1e21_V_per_m2": -5.31, "asymmetry": 0.08, "isotope": "14N", "quadrupole_coupling_size_MHz": 2.63, "highest_NQR_line_MHz": 2.02}, "N2": {"Vzz_1e21_V_per_m2": -5.16, "asymmetry": 0.05, "isotope": "14N", "quadrupole_coupling_size_MHz": 2.55, "highest_NQR_line_MHz": 1.95}, "H1": {"Vzz_1e21_V_per_m2": 3.39, "asymmetry": 0.07, "isotope": "2H", "quadrupole_coupling_size_MHz": 0.235, "highest_NQR_line_MHz": 0.18}, "H2": {"Vzz_1e21_V_per_m2": 3.26, "asymmetry": 0.07, "isotope": "2H", "quadrupole_coupling_size_MHz": 0.225, "highest_NQR_line_MHz": 0.173}, "H3": {"Vzz_1e21_V_per_m2": 3.43, "asymmetry": 0.07, "isotope": "2H", "quadrupole_coupling_size_MHz": 0.237, "highest_NQR_line_MHz": 0.182}, "H4": {"Vzz_1e21_V_per_m2": 3.23, "asymmetry": 0.07, "isotope": "2H", "quadrupole_coupling_size_MHz": 0.223, "highest_NQR_line_MHz": 0.171}, "H5": {"Vzz_1e21_V_per_m2": 3.38, "asymmetry": 0.06, "isotope": "2H", "quadrupole_coupling_size_MHz": 0.234, "highest_NQR_line_MHz": 0.179}, "H6": {"Vzz_1e21_V_per_m2": 3.31, "asymmetry": 0.07, "isotope": "2H", "quadrupole_coupling_size_MHz": 0.229, "highest_NQR_line_MHz": 0.176}, "Cl1": {"Vzz_1e21_V_per_m2": 7.85, "asymmetry": 0.19, "Vzz_axis": "towards a neighbouring Be", "isotope": "35Cl", "quadrupole_coupling_size_MHz": 15.5, "highest_NQR_line_MHz": 7.81}, "Cl2": {"Vzz_1e21_V_per_m2": 6.96, "asymmetry": 0.27, "Vzz_axis": "towards a neighbouring Be", "isotope": "35Cl", "quadrupole_coupling_size_MHz": 13.7, "highest_NQR_line_MHz": 6.95}}}, "structure": {"cell": {"a": 6.541, "b": 11.492, "c": 8.365, "beta": 129.09}, "sites": [["Be", "4e", 0.2335, 0.1326, 0.4575], ["N", "4e", 0.0408, 0.0404, 0.2514], ["N", "4e", 0.4606, 0.2032, 0.453], ["H", "4e", 0.06, 0.5851, 0.3842], ["H", "4e", 0.0976, 0.5001, 0.2474], ["H", "4e", 0.1427, 0.5228, 0.7426], ["H", "4e", 0.3829, 0.7326, 0.9041], ["H", "4e", 0.3844, 0.2266, 0.8571], ["H", "4e", 0.4619, 0.651, 0.0959], ["Cl", "4e", 0.0071, 0.7494, 0.5555], ["Cl", "4e", 0.4347, 0.0379, 0.7249]], "relaxed_in": "r²SCAN+rVV10", "starting_structure": "a calculated one from the Open Quantum Materials Database"}, "ground_state": {"method": "r²SCAN+rVV10", "program": "dft", "energy_above_hull_meV_per_atom": 0, "magnetic_order": "none"}, "notes_on_the_results": {"notes": ["By Löwdin's projections, Cl1's p orbital along the axis of Vzz holds 1.73 electrons, and the two across it 1.90 each on average; Cl2's p orbital along the axis of Vzz holds 1.75 electrons, and the two across it 1.89 each on average. These counts move charge from anions to cations, so they compare only between sites with like neighbours, and to about 0.03 electron. In our tests an imbalance of under 0.2 electron followed the gradient poorly.", "Where the asymmetry is near 1, Vzz's sign and axis say little."]}, "run_times": {"this_property": ["r²SCAN+rVV10 single point with electric field gradients (44 atoms, 84 k-points): 17 s on 16 vCPUs (Intel Xeon).", "r²SCAN+rVV10 single point (44 atoms, 84 k-points): 25 s on 16 vCPUs (Intel Xeon).", "Together these used 11 vCPU-minutes."]}}